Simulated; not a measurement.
{"material": "amorphous B₀.₉P₀.₁O₁.₆ on Si", "family": "amorphous insulators on silicon, germanium and other cubic channels", "design": {"channel": "Si", "host": "B", "guest": "P", "share": 0.1, "nitrogen": 0}, "what": "one periodic stack of amorphous B₀.₉P₀.₁O₁.₆ and Si(001), with two interfaces", "formula": "B49O102P5Si88", "method": "A stack is periodic, with two abrupt interfaces on Si(001), and has no native oxide, interlayer, hydrogen or fixed charge. The insulator has just enough extra anions to take the electrons of the faces' cut bonds. The insulator was melted and quenched between the faces by the learned potential PET-MAD, with every mass set to 25 u, under restraints that keep the channel whole, its back bonds free of anions, the anions apart and the film unpolarised. Then r²SCAN relaxed it for up to about eight steps at one k-point, with the channel's inner planes held, and lined up the two sides by the potentials at their atoms. The insulator's edges are medians over 5 cells of the glass alone, which PET-MAD quenched and r²SCAN relaxed. They are from PBE0 with 1/ε∞ of exact exchange, in one snapshot of PET-MAD's zero-point and 300 K vibrations. The channel's edges are HSE06's at r²SCAN's lattice, with the valence edge raised as spin–orbit coupling raises r²SCAN's. The code is our DFT code, but for the channel's lattice and spin–orbit shift and the glass's ε∞, which are VASP's.", "check_against_measurements": {"summary": "This method failed its check, against internal photoemission from one group on 12 channels and photoemission from seven groups on silicon. Between channels, a change in the insulator's conduction edge over the channel's valence edge was 0.68 eV off (root mean square), where 0.5 was allowed and predicting no change gives 0.70. A change of insulator was 0.69 eV off for electrons, against 0.64, and 0.87 for holes, against 0.92. Without silica, both were about twice as far off as predicting no change. Against internal photoemission, the conduction edges of insulators other than silica lay 0.5 eV too low on silicon, on average, and 0.5 eV too high on germanium. Barriers for holes were 0.7 eV too high on average, and Al₂O₃'s and HfO₂'s on silicon 0.9 to 2.3 eV too high. Nine of the alloy channels weren't compared, SiGe among them. The channel's gap, which the barrier for electrons subtracts, is unchecked, as are the density, the permittivity and the bonds.", "properties": {}}, "caveats": ["The potential feels no long-range field, and it sets where the ions near the interface end up, and so the interface's dipole. Melting eight pairs again in r²SCAN moved their mean barriers by up to 0.7 eV, and the standard errors leave that out.", "A stack has a gap if r²SCAN gives it over 0.3 eV at its one k-point. The others are averaged in, and the mean is unsound if they are the majority.", "By our own rule, a cell is partly crystallised if its cations' strongest Bragg peak is over half a perfect crystal's. Glassy ones have 0.15 to 0.4 of it, and some lie between.", "The hybrid's gaps of these glasses can miss those of real films by about 2 eV either way. Silica's is 9.9 eV against a measured 8.9 (Afanas'ev and Stesmans, 2000)."], "this_stack": {"electron_barrier_ev": 3.643, "hole_barrier_ev": 5.755, "r2scan_gap_at_one_k_point_ev": 0.676}, "mean_of_all_stacks": {"electron_barrier_ev": 4.052, "hole_barrier_ev": 5.343, "percent_with_a_gap": 70.0}, "partly_crystallised": false, "strongest_bragg_peak_of_the_cations": 0.179, "mean_atom_of_the_channel_faces": {"bonds_to_insulator_anions": 2.188, "bonds_to_insulator_cations": 0.0, "bonds_along_the_face": 0.0, "share_with_under_four_bonds": 0.0}, "largest_force_left_ev_angstrom": 0.193, "quench_ps": 14.4, "structure_from_learned_potential": {"lattice_angstrom": [[10.88, 0.0, 0.0], [0.0, 10.88, 0.0], [0.0, 0.0, 32.696]], "sites_fractional": [["Si", 0.0092, 0.0244, 0.4103], ["Si", 0.219, 0.2255, 0.4119], ["Si", 0.9622, 0.4527, 0.4172], ["Si", 0.2528, 0.7562, 0.4137], ["Si", 0.5549, 0.0465, 0.4188], ["Si", 0.7574, 0.2538, 0.4522], ["Si", 0.5418, 0.516, 0.4147], ["Si", 0.7366, 0.7323, 0.4133], ["Si", 0.116, 0.3706, 0.3725], ["Si", 0.3854, 0.1284, 0.3777], ["Si", 0.1258, 0.8793, 0.372], ["Si", 0.3823, 0.6207, 0.3761], ["Si", 0.6438, 0.365, 0.3723], ["Si", 0.8614, 0.1404, 0.3719], ["Si", 0.6314, 0.8839, 0.3753], ["Si", 0.8764, 0.6153, 0.3754], ["Si", 0.9963, 0.2482, 0.3306], ["Si", 0.258, 0.0037, 0.3333], ["Si", 0.9996, 0.7472, 0.3336], ["Si", 0.2503, 0.4997, 0.3342], ["Si", 0.5018, 0.2539, 0.3333], ["Si", 0.7529, 0.0022, 0.3317], ["Si", 0.5011, 0.7541, 0.3342], ["Si", 0.7518, 0.4999, 0.3314], ["Si", 0.125, 0.125, 0.2912], ["Si", 0.375, 0.375, 0.2912], ["Si", 0.125, 0.625, 0.2912], ["Si", 0.375, 0.875, 0.2912], ["Si", 0.625, 0.125, 0.2912], ["Si", 0.875, 0.375, 0.2912], ["Si", 0.625, 0.625, 0.2912], ["Si", 0.875, 0.875, 0.2912], ["Si", 0.0, 0.0, 0.2496], ["Si", 0.25, 0.25, 0.2496], ["Si", 0.0, 0.5, 0.2496], ["Si", 0.25, 0.75, 0.2496], ["Si", 0.5, 0.0, 0.2496], ["Si", 0.75, 0.25, 0.2496], ["Si", 0.5, 0.5, 0.2496], ["Si", 0.75, 0.75, 0.2496], ["Si", 0.125, 0.375, 0.208], ["Si", 0.375, 0.125, 0.208], ["Si", 0.125, 0.875, 0.208], ["Si", 0.375, 0.625, 0.208], ["Si", 0.625, 0.375, 0.208], ["Si", 0.875, 0.125, 0.208], ["Si", 0.625, 0.875, 0.208], ["Si", 0.875, 0.625, 0.208], ["Si", 0.0, 0.25, 0.1664], ["Si", 0.25, 0.0, 0.1664], ["Si", 0.0, 0.75, 0.1664], ["Si", 0.25, 0.5, 0.1664], ["Si", 0.5, 0.25, 0.1664], ["Si", 0.75, 0.0, 0.1664], ["Si", 0.5, 0.75, 0.1664], ["Si", 0.75, 0.5, 0.1664], ["Si", 0.125, 0.125, 0.1248], ["Si", 0.375, 0.375, 0.1248], ["Si", 0.125, 0.625, 0.1248], ["Si", 0.375, 0.875, 0.1248], ["Si", 0.625, 0.125, 0.1248], ["Si", 0.875, 0.375, 0.1248], ["Si", 0.625, 0.625, 0.1248], ["Si", 0.875, 0.875, 0.1248], ["Si", 0.0038, 0.999, 0.0833], ["Si", 0.255, 0.2459, 0.0844], ["Si", 0.9958, 0.5028, 0.0806], ["Si", 0.2526, 0.7479, 0.0828], ["Si", 0.5023, 0.9982, 0.0813], ["Si", 0.7462, 0.249, 0.086], ["Si", 0.5051, 0.5021, 0.0826], ["Si", 0.7521, 0.7446, 0.081], ["Si", 0.132, 0.3742, 0.0451], ["Si", 0.3806, 0.1274, 0.0399], ["Si", 0.1311, 0.8745, 0.0415], ["Si", 0.381, 0.6286, 0.0408], ["Si", 0.6385, 0.3781, 0.0424], ["Si", 0.8606, 0.1184, 0.0453], ["Si", 0.6242, 0.8671, 0.0399], ["Si", 0.8735, 0.6257, 0.0336], ["Si", 0.0466, 0.2463, 0.996], ["Si", 0.2311, 0.0232, 0.0004], ["Si", 0.9888, 0.7804, 0.997], ["Si", 0.27, 0.4798, 0.0052], ["Si", 0.4852, 0.2842, 0.003], ["Si", 0.7698, 0.9759, 0.0023], ["Si", 0.4951, 0.7561, 0.9958], ["Si", 0.7756, 0.468, 0.9904], ["O", 0.682, 0.3283, 0.8265], ["P", 0.0748, 0.8519, 0.8379], ["O", 0.9496, 0.1897, 0.6725], ["B", 0.8554, 0.8002, 0.6502], ["B", 0.7827, 0.2515, 0.8243], ["O", 0.0234, 0.6224, 0.7691], ["O", 0.3453, 0.8533, 0.4373], ["B", 0.039, 0.7573, 0.9118], ["B", 0.945, 0.2711, 0.5821], ["O", 0.9559, 0.9496, 0.4498], ["O", 0.6877, 0.7641, 0.7338], ["B", 0.6913, 0.5513, 0.7728], ["B", 0.4764, 0.6382, 0.926], ["O", 0.8152, 0.5643, 0.7799], ["B", 0.1361, 0.5716, 0.4645], ["O", 0.5772, 0.113, 0.6161], ["O", 0.8971, 0.8623, 0.5128], ["O", 0.2202, 0.5352, 0.7885], ["O", 0.9213, 0.2761, 0.541], ["O", 0.4405, 0.229, 0.5761], ["O", 0.8577, 0.2164, 0.6066], ["O", 0.0935, 0.8434, 0.8859], ["B", 0.8836, 0.8703, 0.4711], ["B", 0.5403, 0.445, 0.6637], ["O", 0.2202, 0.538, 0.4929], ["O", 0.4981, 0.5402, 0.6392], ["O", 0.9734, 0.1272, 0.8561], ["B", 0.675, 0.8349, 0.7002], ["B", 0.9453, 0.1462, 0.7107], ["B", 0.9812, 0.5374, 0.6836], ["O", 0.8225, 0.6973, 0.6289], ["P", 0.5793, 0.2813, 0.8602], ["O", 0.2935, 0.1334, 0.8207], ["O", 0.404, 0.9124, 0.9039], ["O", 0.358, 0.6163, 0.9385], ["B", 0.9964, 0.2227, 0.8289], ["O", 0.8635, 0.3462, 0.4321], ["O", 0.0487, 0.291, 0.9491], ["O", 0.2922, 0.5835, 0.6622], ["O", 0.4911, 0.4553, 0.4578], ["O", 0.4154, 0.4679, 0.7667], ["O", 0.4095, 0.843, 0.5066], ["O", 0.6108, 0.9659, 0.9119], ["O", 0.6795, 0.4326, 0.9532], ["O", 0.9083, 0.4414, 0.9695], ["B", 0.3633, 0.9255, 0.9431], ["O", 0.8362, 0.1669, 0.4837], ["O", 0.6167, 0.6438, 0.7881], ["B", 0.501, 0.9908, 0.6986], ["O", 0.5169, 0.6163, 0.888], ["B", 0.5531, 0.3809, 0.4843], ["O", 0.9362, 0.5166, 0.6448], ["O", 0.1534, 0.737, 0.8194], ["O", 0.5542, 0.6864, 0.9558], ["B", 0.9463, 0.9418, 0.5401], ["B", 0.3352, 0.4681, 0.8028], ["O", 0.115, 0.1224, 0.4255], ["B", 0.6116, 0.7525, 0.7681], ["B", 0.8491, 0.1814, 0.6464], ["O", 0.5074, 0.9803, 0.4615], ["B", 0.3875, 0.5954, 0.6354], ["O", 0.5624, 0.8856, 0.691], ["O", 0.4859, 0.4158, 0.6989], ["O", 0.0021, 0.4421, 0.9016], ["P", 0.1117, 0.6032, 0.8057], ["B", 0.1984, 0.503, 0.6654], ["O", 0.3615, 0.0589, 0.615], ["O", 0.673, 0.2788, 0.9011], ["O", 0.8248, 0.0161, 0.8954], ["O", 0.2684, 0.0021, 0.9521], ["O", 0.5519, 0.2518, 0.9594], ["O", 0.5339, 0.8453, 0.7779], ["B", 0.1383, 0.3069, 0.6254], ["P", 0.22, 0.0764, 0.6094], ["O", 0.1515, 0.9598, 0.6232], ["O", 0.2559, 0.1328, 0.4972], ["B", 0.4713, 0.5249, 0.8621], ["O", 0.8003, 0.7928, 0.454], ["O", 0.7457, 0.1326, 0.6625], ["B", 0.7247, 0.0102, 0.9203], ["O", 0.6577, 0.1506, 0.4332], ["P", 0.513, 0.379, 0.7475], ["B", 0.9108, 0.5815, 0.7549], ["B", 0.2408, 0.5718, 0.9308], ["O", 0.1537, 0.9661, 0.8268], ["O", 0.2591, 0.7308, 0.5444], ["O", 0.7381, 0.0476, 0.9604], ["B", 0.3091, 0.6395, 0.5681], ["B", 0.672, 0.4207, 0.6074], ["B", 0.4621, 0.1369, 0.6025], ["O", 0.2599, 0.3006, 0.4535], ["O", 0.4885, 0.3345, 0.5169], ["O", 0.0442, 0.5395, 0.84], ["B", 0.2351, 0.2478, 0.8183], ["O", 0.9707, 0.8573, 0.6461], ["O", 0.6332, 0.6303, 0.4281], ["O", 0.1925, 0.1101, 0.5649], ["B", 0.5196, 0.3125, 0.5566], ["O", 0.9075, 0.2193, 0.0111], ["B", 0.2508, 0.2602, 0.4926], ["B", 0.0337, 0.9024, 0.614], ["B", 0.225, 0.0565, 0.5274], ["B", 0.421, 0.8924, 0.4679], ["O", 0.0492, 0.3237, 0.5973], ["B", 0.6246, 0.1172, 0.655], ["O", 0.1148, 0.1155, 0.997], ["O", 0.6382, 0.3828, 0.6465], ["O", 0.7626, 0.1334, 0.8385], ["O", 0.11, 0.2594, 0.818], ["O", 0.0587, 0.7756, 0.9531], ["O", 0.897, 0.2908, 0.8144], ["B", 0.4754, 0.8912, 0.8117], ["O", 0.5175, 0.4101, 0.8715], ["O", 0.3714, 0.6721, 0.6022], ["O", 0.2902, 0.5165, 0.5602], ["O", 0.8748, 0.8754, 0.9902], ["O", 0.2311, 0.1588, 0.7248], ["O", 0.2195, 0.9329, 0.525], ["O", 0.1815, 0.5786, 0.8956], ["O", 0.9773, 0.6595, 0.8981], ["B", 0.27, 0.0121, 0.8192], ["O", 0.358, 0.9306, 0.8073], ["O", 0.6453, 0.456, 0.7511], ["O", 0.9486, 0.8555, 0.8233], ["O", 0.408, 0.8646, 0.9769], ["O", 0.9374, 0.1063, 0.7452], ["B", 0.2454, 0.4636, 0.5249], ["O", 0.1582, 0.6767, 0.4426], ["O", 0.203, 0.3957, 0.6432], ["O", 0.7623, 0.5052, 0.6014], ["O", 0.3894, 0.5477, 0.8336], ["O", 0.9508, 0.066, 0.536], ["B", 0.0494, 0.5536, 0.8855], ["B", 0.5192, 0.9272, 0.8868], ["O", 0.1033, 0.5284, 0.691], ["B", 0.8392, 0.573, 0.6261], ["O", 0.3104, 0.3457, 0.8169], ["O", 0.774, 0.8563, 0.6751], ["O", 0.2345, 0.3378, 0.5247], ["O", 0.1798, 0.1859, 0.6348], ["O", 0.6722, 0.3485, 0.478], ["B", 0.2982, 0.8332, 0.5254], ["B", 0.9863, 0.3963, 0.9386], ["O", 0.8981, 0.5645, 0.7134], ["O", 0.3756, 0.3808, 0.9906], ["O", 0.3853, 0.9867, 0.716], ["O", 0.1876, 0.5215, 0.9656], ["B", 0.8556, 0.0871, 0.8625], ["O", 0.6164, 0.3717, 0.5734], ["O", 0.0314, 0.5047, 0.4585], ["B", 0.3085, 0.0786, 0.7213], ["B", 0.6345, 0.3228, 0.938], ["B", 0.8995, 0.1702, 0.5192], ["O", 0.5411, 0.9021, 0.847], ["O", 0.5454, 0.103, 0.6872], ["O", 0.9932, 0.8925, 0.5755]]}, "structure_after_r2scan": {"lattice_angstrom": [[10.88, 0.0, 0.0], [0.0, 10.88, 0.0], [0.0, 0.0, 32.696]], "sites_fractional": [["Si", 0.0132, 0.0208, 0.4116], ["Si", 0.2191, 0.2237, 0.4127], ["Si", 0.9548, 0.449, 0.4173], ["Si", 0.2498, 0.755, 0.4144], ["Si", 0.5507, 0.0436, 0.4171], ["Si", 0.7476, 0.2512, 0.4531], ["Si", 0.5374, 0.5224, 0.4162], ["Si", 0.7353, 0.7334, 0.414], ["Si", 0.1136, 0.3691, 0.3741], ["Si", 0.3838, 0.1288, 0.3777], ["Si", 0.126, 0.8777, 0.3719], ["Si", 0.3798, 0.6226, 0.3762], ["Si", 0.6318, 0.3752, 0.3724], ["Si", 0.8699, 0.1295, 0.3716], ["Si", 0.6304, 0.8821, 0.3753], ["Si", 0.8742, 0.6148, 0.3766], ["Si", 0.9969, 0.2476, 0.3308], ["Si", 0.257, 0.0035, 0.3333], ["Si", 0.9984, 0.7458, 0.3338], ["Si", 0.2482, 0.4986, 0.3347], ["Si", 0.5003, 0.2534, 0.3332], ["Si", 0.7518, 0.0, 0.3318], ["Si", 0.5006, 0.7534, 0.334], ["Si", 0.7513, 0.5006, 0.3317], ["Si", 0.125, 0.125, 0.2912], ["Si", 0.375, 0.375, 0.2912], ["Si", 0.125, 0.625, 0.2912], ["Si", 0.375, 0.875, 0.2912], ["Si", 0.625, 0.125, 0.2912], ["Si", 0.875, 0.375, 0.2912], ["Si", 0.625, 0.625, 0.2912], ["Si", 0.875, 0.875, 0.2912], ["Si", 0.0, 0.0, 0.2496], ["Si", 0.25, 0.25, 0.2496], ["Si", 0.0, 0.5, 0.2496], ["Si", 0.25, 0.75, 0.2496], ["Si", 0.5, 0.0, 0.2496], ["Si", 0.75, 0.25, 0.2496], ["Si", 0.5, 0.5, 0.2496], ["Si", 0.75, 0.75, 0.2496], ["Si", 0.125, 0.375, 0.208], ["Si", 0.375, 0.125, 0.208], ["Si", 0.125, 0.875, 0.208], ["Si", 0.375, 0.625, 0.208], ["Si", 0.625, 0.375, 0.208], ["Si", 0.875, 0.125, 0.208], ["Si", 0.625, 0.875, 0.208], ["Si", 0.875, 0.625, 0.208], ["Si", 0.0, 0.25, 0.1664], ["Si", 0.25, 0.0, 0.1664], ["Si", 0.0, 0.75, 0.1664], ["Si", 0.25, 0.5, 0.1664], ["Si", 0.5, 0.25, 0.1664], ["Si", 0.75, 0.0, 0.1664], ["Si", 0.5, 0.75, 0.1664], ["Si", 0.75, 0.5, 0.1664], ["Si", 0.125, 0.125, 0.1248], ["Si", 0.375, 0.375, 0.1248], ["Si", 0.125, 0.625, 0.1248], ["Si", 0.375, 0.875, 0.1248], ["Si", 0.625, 0.125, 0.1248], ["Si", 0.875, 0.375, 0.1248], ["Si", 0.625, 0.625, 0.1248], ["Si", 0.875, 0.875, 0.1248], ["Si", 0.0017, 0.0021, 0.0834], ["Si", 0.2554, 0.2456, 0.084], ["Si", 0.9957, 0.5027, 0.0814], ["Si", 0.2501, 0.7501, 0.0833], ["Si", 0.501, 0.9981, 0.0816], ["Si", 0.7461, 0.2501, 0.086], ["Si", 0.5028, 0.5036, 0.0829], ["Si", 0.7533, 0.7441, 0.0831], ["Si", 0.1262, 0.3702, 0.0454], ["Si", 0.3826, 0.1286, 0.0387], ["Si", 0.1297, 0.8785, 0.0423], ["Si", 0.374, 0.6278, 0.0413], ["Si", 0.6355, 0.3788, 0.0434], ["Si", 0.8571, 0.1176, 0.0453], ["Si", 0.6212, 0.8595, 0.0427], ["Si", 0.8737, 0.629, 0.036], ["Si", 0.0408, 0.2446, 0.9953], ["Si", 0.23, 0.0253, 0.001], ["Si", 0.9834, 0.7856, 0.0001], ["Si", 0.2641, 0.4784, 0.0062], ["Si", 0.4846, 0.2894, 0.0021], ["Si", 0.7608, 0.9707, 0.0058], ["Si", 0.491, 0.7535, 0.9978], ["Si", 0.7727, 0.4758, 0.9953], ["O", 0.6517, 0.3003, 0.8246], ["P", 0.0488, 0.8704, 0.8435], ["O", 0.912, 0.1886, 0.6804], ["B", 0.8357, 0.8106, 0.6505], ["B", 0.7579, 0.2328, 0.8258], ["O", 0.9878, 0.638, 0.7742], ["O", 0.3333, 0.8449, 0.4438], ["B", 0.0227, 0.7657, 0.9158], ["B", 0.8887, 0.2744, 0.5906], ["O", 0.9592, 0.9509, 0.4522], ["O", 0.6641, 0.7856, 0.734], ["B", 0.6558, 0.5752, 0.7779], ["B", 0.457, 0.6325, 0.9285], ["O", 0.7782, 0.5865, 0.7884], ["B", 0.1286, 0.5691, 0.4624], ["O", 0.5411, 0.1486, 0.6285], ["O", 0.8899, 0.8675, 0.5141], ["O", 0.1895, 0.5588, 0.7915], ["O", 0.8593, 0.273, 0.5498], ["O", 0.4172, 0.2406, 0.5784], ["O", 0.8049, 0.2281, 0.6181], ["O", 0.0727, 0.8573, 0.8908], ["B", 0.8815, 0.8735, 0.4721], ["B", 0.4991, 0.4755, 0.6654], ["O", 0.2159, 0.5387, 0.4902], ["O", 0.4428, 0.5562, 0.638], ["O", 0.9634, 0.148, 0.8615], ["B", 0.6462, 0.8412, 0.6978], ["B", 0.9184, 0.1312, 0.7166], ["B", 0.9352, 0.542, 0.6924], ["O", 0.823, 0.7029, 0.63], ["P", 0.5622, 0.2747, 0.8645], ["O", 0.2659, 0.1505, 0.8212], ["O", 0.4125, 0.915, 0.9067], ["O", 0.3344, 0.643, 0.9368], ["B", 0.9725, 0.2282, 0.8288], ["O", 0.8527, 0.3448, 0.4332], ["O", 0.0437, 0.2968, 0.949], ["O", 0.2439, 0.5973, 0.6675], ["O", 0.4862, 0.4627, 0.4595], ["O", 0.3869, 0.4999, 0.7711], ["O", 0.3994, 0.8753, 0.5118], ["O", 0.6282, 0.9537, 0.9042], ["O", 0.6781, 0.4553, 0.9567], ["O", 0.9046, 0.4383, 0.9754], ["B", 0.3689, 0.9269, 0.9456], ["O", 0.8246, 0.1676, 0.4865], ["O", 0.5808, 0.6724, 0.7884], ["B", 0.4601, 0.9728, 0.6993], ["O", 0.5007, 0.5767, 0.8947], ["B", 0.541, 0.3815, 0.4853], ["O", 0.8862, 0.5092, 0.6549], ["O", 0.1201, 0.7539, 0.8232], ["O", 0.539, 0.6793, 0.957], ["B", 0.9287, 0.9445, 0.5436], ["B", 0.302, 0.4877, 0.8062], ["O", 0.1176, 0.1196, 0.4274], ["B", 0.5829, 0.7783, 0.7671], ["B", 0.8034, 0.194, 0.6582], ["O", 0.5009, 0.9809, 0.46], ["B", 0.3308, 0.6105, 0.6378], ["O", 0.5302, 0.8783, 0.686], ["O", 0.4551, 0.4588, 0.7027], ["O", 0.9764, 0.4547, 0.9056], ["P", 0.0796, 0.6203, 0.8102], ["B", 0.1495, 0.5178, 0.6708], ["O", 0.33, 0.0862, 0.6219], ["O", 0.6628, 0.3286, 0.8986], ["O", 0.8324, 0.0386, 0.9076], ["O", 0.2694, 0.9987, 0.9531], ["O", 0.553, 0.2705, 0.9576], ["O", 0.5062, 0.874, 0.7744], ["B", 0.0893, 0.3216, 0.6295], ["P", 0.1897, 0.0988, 0.614], ["O", 0.1266, 0.9792, 0.6268], ["O", 0.2453, 0.1353, 0.5021], ["B", 0.4416, 0.5107, 0.8644], ["O", 0.7992, 0.797, 0.4543], ["O", 0.6997, 0.1582, 0.6779], ["B", 0.7209, 0.0091, 0.9245], ["O", 0.6556, 0.1473, 0.4314], ["P", 0.4788, 0.408, 0.7508], ["B", 0.8729, 0.5984, 0.7628], ["B", 0.2213, 0.5855, 0.9326], ["O", 0.1325, 0.9802, 0.8319], ["O", 0.2513, 0.7349, 0.538], ["O", 0.7034, 0.0341, 0.9653], ["B", 0.2708, 0.6491, 0.5674], ["B", 0.6398, 0.4413, 0.6099], ["B", 0.4321, 0.1623, 0.6098], ["O", 0.2606, 0.2956, 0.4552], ["O", 0.4727, 0.339, 0.5181], ["O", 0.0153, 0.5517, 0.8438], ["B", 0.205, 0.2624, 0.817], ["O", 0.9446, 0.8787, 0.6482], ["O", 0.6315, 0.6334, 0.4303], ["O", 0.1669, 0.1324, 0.5691], ["B", 0.4963, 0.3234, 0.5586], ["O", 0.9011, 0.2079, 0.0075], ["B", 0.2414, 0.2616, 0.4942], ["B", 0.0136, 0.9156, 0.6165], ["B", 0.2113, 0.0695, 0.5344], ["B", 0.4119, 0.9, 0.4707], ["O", 0.9963, 0.3269, 0.6026], ["B", 0.5812, 0.1331, 0.6681], ["O", 0.1157, 0.1178, 0.995], ["O", 0.6003, 0.4174, 0.6492], ["O", 0.7519, 0.124, 0.8471], ["O", 0.0798, 0.2699, 0.814], ["O", 0.0547, 0.7733, 0.9565], ["O", 0.8666, 0.276, 0.8113], ["B", 0.4519, 0.9097, 0.811], ["O", 0.4771, 0.3908, 0.859], ["O", 0.3041, 0.6869, 0.6053], ["O", 0.2534, 0.5252, 0.5606], ["O", 0.8697, 0.8789, 0.9899], ["O", 0.1806, 0.1182, 0.7229], ["O", 0.2106, 0.946, 0.538], ["O", 0.1529, 0.5937, 0.899], ["O", 0.9519, 0.6747, 0.9014], ["B", 0.2453, 0.0288, 0.8216], ["O", 0.3346, 0.9499, 0.8087], ["O", 0.6142, 0.4751, 0.7574], ["O", 0.9218, 0.8805, 0.8302], ["O", 0.4165, 0.8722, 0.9799], ["O", 0.9168, 0.0753, 0.7486], ["B", 0.2266, 0.4684, 0.524], ["O", 0.1472, 0.6711, 0.4389], ["O", 0.148, 0.4167, 0.6458], ["O", 0.735, 0.5206, 0.6033], ["O", 0.3525, 0.5551, 0.8406], ["O", 0.9145, 0.069, 0.5448], ["B", 0.0219, 0.5665, 0.89], ["B", 0.5209, 0.9264, 0.8858], ["O", 0.0585, 0.5391, 0.6984], ["B", 0.8125, 0.5779, 0.6304], ["O", 0.2748, 0.3624, 0.814], ["O", 0.7423, 0.861, 0.6716], ["O", 0.216, 0.3428, 0.5248], ["O", 0.1415, 0.2054, 0.6391], ["O", 0.6565, 0.3388, 0.4794], ["B", 0.2886, 0.85, 0.5291], ["B", 0.975, 0.4004, 0.9419], ["O", 0.8546, 0.576, 0.7216], ["O", 0.3727, 0.3846, 0.9904], ["O", 0.3393, 0.9529, 0.7104], ["O", 0.1819, 0.522, 0.9668], ["B", 0.8518, 0.0972, 0.8713], ["O", 0.5875, 0.3885, 0.5762], ["O", 0.0236, 0.5005, 0.4591], ["B", 0.2587, 0.0393, 0.7186], ["B", 0.6311, 0.3516, 0.9382], ["B", 0.8635, 0.1704, 0.5256], ["O", 0.5226, 0.9044, 0.8448], ["O", 0.5022, 0.0911, 0.6972], ["O", 0.9836, 0.8933, 0.5775]]}, "definitions": "The barrier for holes is the channel's valence edge less the insulator's, and that for electrons is the insulator's conduction edge less the channel's. By our own rule, the glass's valence edge passes over one filled level for every 20 anions, which in oxides usually puts it 0.2 to 0.7 eV under the highest, and with nitrogen can put it further. Its conduction edge passes over up to as many empty levels that are spread over fewer than ten atoms.", "run_times": ["r²SCAN and HSE06 on the channel's crystal in our DFT code (8 atoms): 26 s on 16 vCPUs (Intel Xeon).", "melt, quench and vibrations of the glass with PET-MAD, 6 runs (130 atoms): 2,866 to 3,003 s each on 4 vCPUs (AMD EPYC).", "r²SCAN relaxation of the glass in our DFT code, with no result: 2,467 s on 16 vCPUs (Intel Xeon).", "r²SCAN relaxation of the glass in our DFT code, 5 runs (130 atoms): 525 to 730 s each on 16 vCPUs (AMD EPYC, Intel Xeon).", "levels of the glass in our DFT code, once with HSE06 and twice with dielectric-dependent PBE0, 5 runs (130 atoms): 299 to 601 s each on 16 vCPUs (AMD EPYC, Intel Xeon).", "melt and quench of the insulator on the channel with PET-MAD, 10 runs (244 atoms): 558 to 1,752 s each on 16 vCPUs (AMD EPYC, Intel Xeon).", "r²SCAN relaxation of the stack in our DFT code, 10 runs (244 atoms): 106 to 374 s each on 16 vCPUs (AMD EPYC, Intel Xeon)."]}